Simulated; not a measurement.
{"formula": "Sr3Sn2VO9", "space_group": "C2/m", "property": "magnetic ground state among collinear orders", "method": {"name": "r²SCAN+U (U = 1 eV on V)", "program": "dft", "known_error": "On oxides and halides with a U in our tests, it told rightly whether a magnet has a net moment or is an antiferromagnet in 158 of 184, missed measured ordered moments by 0.3 μB on average, and gave an order to 10 of 11 that really have none. Its competing phases and elements may have used any of our builds. Put on one zero, their energies agreed within 0.13 meV per atom in nine of ten, but about one magnetic run in fifty ended in another state."}, "notes": ["The moments are spins alone, and a site's is that within a sphere whose radius is about 0.4 of its atom's shortest bond.", "A label such as O3 counts that element's sites, in the structure's order.", "The values with spin–orbit coupling rest on a further run, with no atom moved and the spins started along c. All the others leave it out.", "A U can give moments to a compound with one d electron that really has none, as it does the metal SrVO₃, and VO₂, whose ions really pair.", "With a U, an order of the d orbitals can distort a crystal far more than it really does."], "caution": "Some of these results are doubtful; see the notes after them.", "structure": {"cell": {"a": 9.739, "b": 5.679, "c": 6.921, "beta": 91.02}, "sites": [["Sr", "2a", 0, 0, 0], ["Sr", "4i", 0.3349, 0, 0.3351], ["Sn", "4i", 0.3307, 0, 0.827], ["V", "2c", 0, 0, 0.5], ["O", "2b", 0, 0.5, 0], ["O", "4e", 0.25, 0.25, 0], ["O", "4i", 0.145, 0, 0.6765], ["O", "8j", 0.095, 0.2465, 0.3491]], "relaxed_in": "r²SCAN+U (U = 1 eV on V)", "starting_structure": "a calculated one from the Alexandria database"}, "values": {"magnetic_order": "antiferromagnetic", "kind_of_order_is_decided_in_this_method": true, "net_moment_μB_per_formula_unit": 0.0, "site_moments_μB": {"V": [0.78, -0.78], "O3": [0.03, -0.03]}, "with_spin_orbit": {"sizes_of_spin_moments_μB": {"V": 0.78}}, "without_it_on_the_same_k_points": {"sizes_of_spin_moments_μB": {"V": 0.78}}, "list_of_orders": [{"order": "the ground state's order (spins opposed in half of the V–V pairs at 5.64 Å, all at 5.68 Å and none at 6.92 Å)", "energy_meV_per_magnetic_atom": -1.7}, {"order": "spins opposed in half of the V–V pairs at 5.64 Å, all at 5.68 Å and all at 6.92 Å", "energy_meV_per_magnetic_atom": -1.6}, {"order": "parallel spins", "energy_meV_per_magnetic_atom": 0}, {"order": "spins opposed in none of the V–V pairs at 5.64 Å, none at 5.68 Å and all at 6.92 Å", "energy_meV_per_magnetic_atom": 0.0}, {"order": "spins opposed in all of the V–V pairs at 5.64 Å, none at 5.68 Å and none at 6.92 Å", "energy_meV_per_magnetic_atom": 0.1}]}, "ground_state": {"method": "r²SCAN+U", "program": "dft", "energy_above_hull_meV_per_atom": 50}, "notes_on_the_results": {"notes": ["By their coarse meshes of k-points, the list's energies can be several meV off.", "The crystal's relaxation began in space group P-3m1 with 15 atoms in the primitive cell, and didn't keep that symmetry.", "Spins are opposed in half of the V–V pairs at 5.64 Å and in all at 5.68 Å. The spins form alternating (1 −1 0) layers, 4.9 Å apart.", "This is the lowest state found from seven collinear starts. The list's distances and energies, per V, are from rougher runs with fewer k-points, on the structure relaxed from parallel spins. With the full k-points, and relaxed only where that promised a gain, this state lies 1.7 meV per V below parallel spins. Relaxing this order promised next to no gain, so its structure is the one to which the parallel start relaxed. The list leaves out further states, from +0.1 up.", "The electrons with a U may settle in several states, and this is the lowest that a search found in this cell. The orbitals with a U have less symmetry than the starting structure, and the atoms were free to follow. A run that starts from free atoms' orbitals, with high parallel spins, ends instead in a metal. That lies 15 meV per atom above the lowest state that a search of the orbitals finds, with both on a starting guess that a learned potential had relaxed and DFT hadn't."]}}